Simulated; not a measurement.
{"formula": "Y2Rh2Zn", "space_group": "C2/c", "property": "plasma frequency and Fermi velocity", "method": {"name": "r²SCAN", "program": "The DFT code and BoltzTraP2 26.3.1", "known_error": "In our tests on 28 metals, its plasma frequencies missed the measured ones by 13% in the median and were mostly too high, most of all in the magnets Fe and FeSn, at 1.7 and 2.6 times the measured."}, "notes": ["BoltzTraP2 interpolated the bands from 770 irreducible k-points. The sums over the Fermi surface are at 300 K, without spin–orbit coupling. The plasma frequency is Drude's, unscreened. All electrons are taken to have one mean free path λ, which isn't calculated. Correlations that make electrons heavier are left out."], "values": {"plasma_frequency_eV": 2.9, "rms_fermi_velocity_1e5_m_per_s": 3.51, "resistivity_times_mean_free_path_1e-16_ohm_m2": 22.1, "lowest_plasma_frequency_eV": 2.74, "highest_plasma_frequency_eV": 3.19, "resistivity_times_mean_free_path_along_best_axis_1e-16_ohm_m2": 18.5, "resistivity_times_mean_free_path_along_worst_axis_1e-16_ohm_m2": 24.9}, "structure": {"cell": {"a": 10.117, "b": 5.35, "c": 7.659, "beta": 106.41}, "sites": [["Y", "8f", 0.1458, 0.1493, 0.149], ["Rh", "8f", 0.1329, 0.3551, 0.5109], ["Zn", "4e", 0, 0.6448, 0.25]], "relaxed_in": "r²SCAN", "starting_structure": "a calculated one from the Alexandria database"}, "ground_state": {"method": "r²SCAN", "program": "dft", "energy_above_hull_meV_per_atom": 31, "magnetic_order": "none"}, "notes_on_the_results": {"notes": ["The plasma frequency is 3.19 eV at 4° from c, 2.75 along b and 2.74 at 4° from the normal to the bc plane, with a root mean square of 2.90. On their own k-mesh, these sums have 0.52 states per eV and atom at the Fermi level.", "The resistivity times λ is 18.5 × 10⁻¹⁶ Ω m² at 3° from c, 24.2 at 3° from the normal to the bc plane and 24.9 along b, with a harmonic mean of 22.1.", "The remaining notes are on the crystal's structure and ground state.", "The crystal lies 31 meV per atom above another structure of this formula, one from OQMD in space group Immm."]}, "run_times": {"this_property": ["r²SCAN single point with band energies, 5 runs (10 atoms, 240 k-points): from 12 s (bands at 113 k-points) to 60 s (bands at 320 k-points) on 16 vCPUs, summing to 2.1 min.", "BoltzTraP2, band interpolation and Boltzmann transport, 3 runs (10 atoms, 6 bands): from 2 s (113 irreducible k-points) to 4 s (770 irreducible k-points) on 4 vCPUs (Intel Xeon), summing to 9 s.", "Together these used 35 vCPU-minutes."]}}